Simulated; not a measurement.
{"formula": "Rb3AlAs2", "space_group": "Ibam", "property": "effective masses", "method": {"name": "r²SCAN+rVV10 without spin–orbit coupling or phonons, as the bare bands' conductivity masses, averaged over each edge's carriers at 300 K", "program": "The DFT code and BoltzTraP2 26.3.1", "known_error": "In our tests against HSE06 with spin–orbit coupling, r²SCAN's mean masses were 8% off for the electrons of 12 semiconductors and 13% off for the holes of nine, which were mostly too light."}, "notes": ["A carrier's mass is the harmonic mean over directions.", "The distance to the next band is the least at one k-point, among the states within 0.1 eV of the edge."], "caution": "The crystal's structure or ground state is in some doubt; see the notes after the results.", "structure": {"cell": {"a": 8.088, "b": 14.829, "c": 6.715}, "sites": [["Rb", "4a", 0, 0, 0.25], ["Rb", "8j", 0.2128, 0.3211, 0], ["Al", "4b", 0.5, 0, 0.25], ["As", "8j", 0.1712, 0.5887, 0]], "relaxed_in": "r²SCAN+rVV10", "starting_structure": "a calculated one, made by putting other elements into a structure from the Materials Project or the Crystallography Open Database and relaxing it with the learned potential PET-OMat"}, "values": {"electron_mass_mₑ": 0.19, "electron_masses_by_direction_mₑ": {"along a": 0.16, "along b": 0.21, "along c": 0.22}, "electron_density_of_states_mass_mₑ": 0.19, "effective_density_of_conduction_states_at_300_K_per_cm3": 2e+18, "conduction_bottom_at": "Γ", "distance_to_the_next_conduction_band_eV": 1.28, "hole_mass_mₑ": 0.96, "hole_masses_by_direction_mₑ": {"along c": 0.67, "along a": 0.67, "along b": 7.1}, "hole_density_of_states_mass_mₑ": 1.4, "effective_density_of_valence_states_at_300_K_per_cm3": 4e+19, "valence_top_at": "Γ", "distance_to_the_next_valence_band_eV": 0.33}, "ground_state": {"method": "r²SCAN+rVV10", "program": "dft", "energy_above_hull_meV_per_atom": 10, "magnetic_order": "none"}, "notes_on_the_results": {"notes": ["The remaining notes are on the crystal's structure and ground state.", "At its size, the gap in r²SCAN+rVV10 is typically 20 to 40% too narrow, by our tests, and can be under half the real one."]}, "run_times": {"this_property": ["r²SCAN+rVV10 single point with band energies, 6 runs (12 atoms, 72 k-points): from 4 s (bands at 30 k-points) to 20 s (bands at 320 k-points) on 16 vCPUs, summing to 70 s.", "BoltzTraP2, band interpolation and Boltzmann transport (12 atoms, 4 bands, 385 irreducible k-points): 8 s on 4 vCPUs (AMD EPYC).", "Together these used 19 vCPU-minutes."]}}